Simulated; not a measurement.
{"formula": "CsTlHfF6", "space_group": "P312", "property": "refractive index and optical absorption", "method": {"name": "r²SCAN by independent particles, moved to HSE06's gap, without excitons, local fields, phonons or spin–orbit coupling", "program": "dft", "known_error": "In our tests on 54 crystals with direct gaps over 1.2 eV, it missed the refractive index measured below the gap by 3% on average, while Abbe numbers were about a quarter too high, and absorption near the edge was often only half the measured."}, "notes": ["If p, d or f levels of Tl form a band edge, spin–orbit coupling mixes them, which can shrink the spread between polarisations.", "The onsets share the error of HSE06's gap. In our tests on ten halides of Tl or Pb, HSE06 without spin–orbit coupling missed the measured gap by 0.3 eV on average, either way.", "In our tests on five halides of Tl or Pb, HSE06's gap with the coupling was 0.4 to 1.0 eV narrower than the measured one.", "The remaining notes are on the crystal's structure and ground state.", "The gap of a halide in r²SCAN is typically 25 to 35% too narrow, by our tests.", "With spin–orbit coupling a gap in r²SCAN is usually too narrow, so it needn't be nearer the real one than the gap without."], "caution": "Some of these results are doubtful; see the notes after them.", "values": {"refractive_index_at_long_wavelengths": 1.51, "electronic_permittivity": 2.27, "refractive_index_at_589_nm": 1.52, "refractive_index_at_589_nm_by_polarisation": {"across c": 1.53, "along c": 1.51}, "birefringence_at_long_wavelengths": 0.022, "birefringence_at_589_nm": 0.022, "abbe_number": 48, "onset_of_direct_absorption_at_1_per_μm_eV": 6.42, "onset_above_band_gap_eV": 0.18, "onset_of_direct_absorption_at_10_per_μm_eV": 6.43, "direct_absorption_at_589_nm_per_μm": 0, "efficiency_of_an_ideal_solar_cell_0.5_μm_thick_by_direct_absorption_percent": 0.0}, "structure": {"cell": {"a": 6.631, "c": 5.589}, "sites": [["Cs", "1a", 0, 0, 0], ["Tl", "1d", "1/3", "2/3", 0.5], ["Hf", "1f", "2/3", "1/3", 0.5], ["F", "6l", 0.4174, 0.0812, 0.7015]], "relaxed_in": "r²SCAN", "starting_structure": "a calculated one from the Alexandria database"}, "ground_state": {"method": "r²SCAN", "program": "dft", "energy_above_hull_meV_per_atom": 47, "magnetic_order": "none"}, "notes_on_the_results": {"notes": ["Every transition is moved up by 0.72 eV, which makes the least direct gap 6.42 eV, as in HSE06. The band gap in HSE06 is 6.24 eV, and without phonons nothing is absorbed between the two.", "The transition across r²SCAN's least direct gap, at A, is allowed: its Kane energy 2|p|²/m is 1.73 eV, as a mean over polarisations (0.00 across c and 5.2 along c).", "Some polarisation reaches 1 per μm at 6.42 eV, and at 7.00 eV all of them do, a spread of 0.58 eV. By axis, it is first reached at 7.00 eV across c and 6.42 eV along c.", "Up to 13 eV, the mean ε₂, smoothed by 0.1 eV, has 5 peaks, of which the lowest in energy and the most prominent are 0.95 at 6.5 eV, 2.3 at 7.5 eV, 2.5 at 8.0 eV and 4.2 at 9.9 eV.", "Spin–orbit coupling, which is left out, narrows the least direct gap by 0.24 eV, and may move the onsets by as much."]}, "run_times": {"this_property": ["HSE06 single point with band energies (9 atoms, 36 k-points, bands at 3 k-points): 25 s on 16 vCPUs (AMD EPYC).", "r²SCAN single point with independent-particle optics (9 atoms, 96 k-points, 93 bands, k·p interpolation between the k-points): 53 s on 4 vCPUs (Intel Xeon).", "r²SCAN single point with independent-particle optics (9 atoms, 96 k-points, 1 k-point for the optics, 31 empty bands): 21 s on 4 vCPUs (Intel Xeon).", "Together these used 12 vCPU-minutes."]}}